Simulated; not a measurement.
{"formula": "IrSiSe", "space_group": "P2_1/c", "property": "Mössbauer parameters", "of": {"nucleus": "193Ir"}, "method": {"name": "r²SCAN", "program": "dft", "known_error": "These runs use's own PAW data, which differ from the ground state's."}, "notes": ["Spin–orbit coupling is left out, which can move the gradients at and beside Ir. In our tests it moved some heavy elements' by next to nothing, and Bi's in Bi₂Se₃ by over half.", "The remaining notes are on the crystal's structure and ground state.", "The gap in r²SCAN is typically 20 to 30% too narrow, by our tests."], "structure": {"cell": {"a": 6.073, "b": 6.058, "c": 6.115, "beta": 112.23}, "sites": [["Ir", "4e", 0.2195, 0.0107, 0.2064], ["Si", "4e", 0.1518, 0.1384, 0.8237], ["Se", "4e", 0.3402, 0.6157, 0.1388]], "relaxed_in": "r²SCAN", "starting_structure": "a guess, made by putting other elements into another crystal's structure, and relaxing or resizing it with learned potentials"}, "values": {"sites": {"Ir": {"isomer_shift_mm_per_s": -0.08, "quadrupole_splitting_mm_per_s": 2.25, "Vzz_1e21_V_per_m2": 14.5, "asymmetry": 0.22, "Vzz_axis": "at 85° to its shortest bond (to Si)"}}}, "ground_state": {"method": "r²SCAN", "program": "dft", "energy_above_hull_meV_per_atom": 0, "magnetic_order": "none"}, "notes_on_the_results": {"notes": ["The parameters are for atoms at rest. Velocities are for the γ ray of 73 keV. The splitting has the sign of eQVzz, for the ground level's tabulated quadrupole moment Q of +751 mb (Stone, IAEA, INDC(NDS)-0833, 2021).", "By Löwdin's projections in the DFT code, Ir's d orbitals hold 8.04 electrons, and dxy + dx²−y² − (dxz + dyz)/2 − dz² is +0.14, with z along the axis of Vzz. These counts move charge from anions to cations, so they compare only between sites with like neighbours, and to about 0.03 electron. A positive imbalance makes Vzz more positive, but uneven p orbitals, which aren't counted, often outweigh it.", "The isomer shift is against Ir metal, from the density at the nucleus by a straight line that is fitted to the measured shifts of 7 sites. So few sites make the known error itself unsure, and five of them are complex ions, which we calculated in salts of our own choice."]}, "run_times": {"this_property": ["r²SCAN single point with electric field gradients (12 atoms, 180 k-points): 30 s on 4 vCPUs (Intel Xeon).", "r²SCAN single point (12 atoms, 180 k-points): 23 s on 4 vCPUs (AMD EPYC).", "Together these used 3.5 vCPU-minutes."]}}